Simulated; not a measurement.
{"formula": "Rb3Lu(PO4)2", "space_group": "P-3m1", "property": "orbital make-up of the electronic states", "method": {"name": "r²SCAN, with Löwdin's projections of the states", "program": "our DFT code", "known_error": "In our tests on 61 crystals, our DFT code and VASP agreed within 0.05 eV on a centre and 1 point on a share nine times in ten, but another choice of orbitals often changes a share by 10 to 60% of itself, and typically moves a centre by 0.1 eV, or by 0.3 for an early metal's d and 0.7 for a metal's p."}, "notes": ["Our DFT code projects the states on free atoms' orbitals, made orthogonal by Löwdin's method, and our own script averages over energy, so counts and shares are approximate.", "A shell's centre is the mean energy of the middle 80% of its filled states, over all its element's atoms, and its marks are the means around their 10% and 90% points. Its count includes its share of the bonds, so a formally empty shell has one too.", "What a shell has below the lowest energy that is counted, as in the 2s bands of N, O and F, is left out, so its count can be short.", "Energies are from the valence-band top, and states are counted down to −12 eV, or −17 for Rb 4p. A shell may have gaps between its marks, so its centre is a mean and needn't be a level. Weight in a distant band can pull a mark far out, and the centre too.", "The shares of the highest filled and the lowest empty state are means over any states that are degenerate with them. Those within 0.3 eV can differ, since a flatter band nearby can outweigh that state.", "The d shell of Lu is wide enough to take in part of the neighbours' states, so its weight in the filled states can be too high.", "r²SCAN puts Lu's filled 4f levels too high, so their centre is too shallow, and their share of the highest filled states can be too high.", "These states are calculated without spin–orbit coupling, which would split Lu 4f and Rb 4p.", "The remaining notes are on the crystal's structure and ground state.", "The gap in r²SCAN is typically 20 to 30% too narrow, by our tests."], "caution": "Some of these results are doubtful; see the notes after them.", "values": {"filled_shells": {"Rb 4p": {"electrons_per_atom": 6.0, "centre_eV": -9.08, "lower_mark_eV": -9.6, "upper_mark_eV": -8.6}, "Lu 5d": {"electrons_per_atom": 1.3, "centre_eV": -3.77, "lower_mark_eV": -7.7, "upper_mark_eV": -1.0}, "Lu 4f": {"electrons_per_atom": 14.0, "centre_eV": -1.81, "lower_mark_eV": -2.3, "upper_mark_eV": -1.4}, "P 3p": {"electrons_per_atom": 1.1, "centre_eV": -4.74, "lower_mark_eV": -6.2, "upper_mark_eV": -2.5}, "O 2p": {"electrons_per_atom": 5.1, "centre_eV": -2.44, "lower_mark_eV": -5.9, "upper_mark_eV": -0.3}}, "shares_within_0.3_eV_of_the_valence_band_top_percent": {"O 2p": 96, "Lu 4f": 2, "the rest": 1}, "shares_within_0.3_eV_of_the_conduction_band_bottom_percent": {"Lu 5d": 2, "O 2p": 2, "P 3p": 1, "the rest": 96}, "shares_of_the_highest_filled_state_percent": {"O 2p": 95, "Lu 4f": 4, "the rest": 1}, "shares_of_the_lowest_empty_state_percent": {"Lu 5d": 2, "P 3p": 1, "the rest": 98}}, "structure": {"cell": {"a": 5.644, "c": 8.08}, "sites": [["Rb", "1a", 0, 0, 0], ["Rb", "2d", "1/3", "2/3", 0.2467], ["Lu", "1b", 0, 0, 0.5], ["P", "2d", "1/3", "2/3", 0.7221], ["O", "2d", "1/3", "2/3", 0.9097], ["O", "6i", 0.1841, 0.8159, 0.6563]], "relaxed_in": "r²SCAN", "starting_structure": "a calculated one from the Materials Project"}, "ground_state": {"method": "r²SCAN", "program": "our DFT code", "energy_above_hull_meV_per_atom": 0, "magnetic_order": "none"}, "notes_on_the_results": {"notes": ["The highest energy at which Rb 4p holds most of the states is −8.70 eV, and the next band begins 0.65 eV above that.", "The rest of the states lies in shells that aren't named, such as most elements' outer s, or in no orbital, as between the atoms. At the conduction-band bottom it is so large that the named shells are a poor description. Most metals' empty p shells aren't projected on, so their neighbours' counts and shares take in part of that weight."]}, "run_times": {"this_property": ["Our DFT code, r²SCAN single point with density of states (14 atoms, 75 k-points, 1,008-point k-mesh for the density of states): 12 s on 16 vCPUs (AMD EPYC)."]}}